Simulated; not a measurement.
{"formula": "Sr5Al4", "space_group": "C2/m", "property": "optical response and colour of a metal", "method": {"name": "r²SCAN", "program": "dft", "known_error": "In our tests on 21 metals, its reflectance near 633 nm missed the measured one by 4 percentage points in the median, but by 19 to 28 in copper, TiN and AuAl₂, and in an earlier test by 38 in VN."}, "notes": ["The spectrum is that of independent particles, without local fields or spin–orbit coupling. The free electrons' damping isn't calculated, but taken as 0.1 eV. The transitions between bands are smeared by 0.1 eV, and their lifetimes, which would smooth peaks and dips, are left out.", "A reflectance is a flat surface's at normal incidence, and the colour is that of its mirror reflection in daylight. They and ε are means over polarisations. The film is free-standing and has that mean ε, and the sunlight is AM1.5G. The sphere is far smaller than the wavelength, and a value for a range is a mean over photon energy.", "The lowest plasmon is taken as the first energy at which ε₁ rises through zero with an ε₂ under 2, or under 5 if that zero is sharp. The strongest peak of energy loss can lie far higher. Over 8 eV ε₁ often grazes zero, so the plasmon can be many eV wide, and another zero could have counted. Its energy hasn't been tested against measurement."], "structure": {"cell": {"a": 11.588, "b": 5.151, "c": 11.476, "beta": 113.33}, "sites": [["Sr", "2a", 0, 0, 0], ["Sr", "4i", 0.1089, 0, 0.3986], ["Sr", "4i", 0.2469, 0, 0.8269], ["Al", "4i", 0.4072, 0, 0.3833], ["Al", "4i", 0.445, 0, 0.1732]], "relaxed_in": "r²SCAN", "starting_structure": "a calculated one from the Alexandria database"}, "values": {"unscreened_plasma_energy_of_free_electrons_eV": 2.08, "least_unscreened_plasma_energy_over_polarisations_eV": 1.68, "polarisation_of_plasmon_and_onset": "in the direction in which the crystal conducts best", "lowest_plasmon_eV": 10.34, "interband_onset_eV": null, "reflectance_percent": {"450 nm": 43, "550 nm": 51, "633 nm": 55, "650 nm": 55}, "permittivity_at_633_nm": {"ε1": -4.4, "ε2": 14}, "interband_ε2": {"0.5 eV": 44, "0.75 eV": 24, "1 eV": 24, "1.25 eV": 18, "1.5 eV": 20, "2 eV": 13, "3 eV": 7.3, "5 eV": 3.7}, "plasmonic_quality_−ε1/ε2_at_633_nm": 0.32, "colour_CIELAB": {"L*": 77, "a*": 0, "b*": 7, "C*": 7}, "sunlight_absorbed_by_an_opaque_piece_percent": 47, "daylight_through_a_10_nm_film_percent": 39, "width_of_hyperbolic_range_eV": 0.0, "absorption_of_a_small_sphere_in_water_um2_per_um3": {"400 to 700 nm": 28, "700 to 1350 nm": 7.2}, "mean_interband_ε2_from_800_to_2500_nm": 24}, "ground_state": {"method": "r²SCAN", "program": "dft", "energy_above_hull_meV_per_atom": 64, "magnetic_order": "none"}, "notes_on_the_results": {"notes": ["The free electrons' plasma energy is 2.08 eV (2.5 along b, 2.0 nearly perpendicular to the ab plane and 1.7 at 7° from a). The plasmon is given for light polarised in the direction in which the crystal conducts best. That polarisation's ε₁ first rises through zero at 1.20 eV, but with an ε₂ of 12 that is too damped to count as a plasmon. The lowest zero that is sharp, or has little loss, is the plasmon at 10.34 eV.", "For light polarised in the direction in which the crystal conducts best, the ε₂ of the transitions between bands is already over 1 at 0.3 eV, the lowest energy that is looked at, so no onset is given. A clear window, in which it stays under 1 just above the plasmon, is looked for only where the plasmon lies under 5 eV.", "At 633 nm, by axis, ε is −9.6 + 15i at 32° from c, −4.6 + 15i at 56° from a and 0.91 + 11i along b. Depending on the polarisation, the reflectance runs from 42 to 62%, a contrast of 20 points.", "The absorption of a small sphere of it in water has no strong, clear peak between 0.5 and 5 eV, but rises to 107 μm² per μm³ by 5 eV. The sphere's plasmon needs ε₁ near −3.5 and a small ε₂.", "From 2.18 eV to 3.93 eV, ε₁ is negative for one polarisation and positive for another, and that is the widest of several such stretches. But to count as hyperbolic it has to be larger in size than ε₂ in both, and no such range is 0.05 eV wide. Within that stretch it comes nearest at 2.92 eV, where ε is −3.9 + 6.1i at 3° from a and 1.8 + 7.2i along b."]}, "run_times": {"this_property": ["r²SCAN single point with independent-particle optics (9 atoms, 200 k-points, 100-point k-mesh for the optics, 141 bands, k·p interpolation between the k-points): 2.0 min on 4 vCPUs (Intel Xeon)."]}}